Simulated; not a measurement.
{"formula": "HfTi2Ni3PdAs4", "space_group": "Pm", "property": "electric field gradients and quadrupole couplings", "method": {"name": "r²SCAN", "program": "our DFT code", "known_error": "In our tests on 74 crystals, 83 quadrupole couplings of various elements lay typically 10% from the measured ones, and within 25% four times in five, though small ones can be far off."}, "notes": ["The gradients are for atoms at rest. Vzz is the tensor's principal value of largest size. A coupling is the size of eQVzz/h, for the isotope's tabulated quadrupole moment Q (Stone, IAEA, INDC(NDS)-0833, 2021). A site's number counts its element's sites in the structure's order.", "Spin–orbit coupling is left out, which can move the gradients at and beside Hf. In our tests it moved some heavy elements' by next to nothing, and Bi's in Bi₂Se₃ by over half."], "caution": "Some of these results are doubtful; see the notes after them.", "structure": {"cell": {"a": 6.368, "b": 3.754, "c": 7.13, "beta": 90.98}, "sites": [["Hf", "1a", 0, 0, 0], ["Ti", "1a", 0.4921, 0, 0.8536], ["Ti", "1b", 0.555, 0.5, 0.4792], ["Ni", "1a", 0.4169, 0, 0.2249], ["Ni", "1a", 0.8772, 0, 0.621], ["Ni", "1b", 0.6653, 0.5, 0.1128], ["Pd", "1b", 0.1717, 0.5, 0.7254], ["As", "1a", 0.2758, 0, 0.5245], ["As", "1a", 0.7876, 0, 0.3054], ["As", "1b", 0.2906, 0.5, 0.0705], ["As", "1b", 0.7684, 0.5, 0.7941]], "relaxed_in": "r²SCAN", "starting_structure": "a calculated one from the Open Quantum Materials Database"}, "values": {"sites": {"Hf": {"Vzz_1e21_V_per_m2": -11.6, "asymmetry": 0.19, "isotope": "177Hf", "quadrupole_coupling_size_MHz": 944, "highest_NQR_line_MHz": 202}, "Ti1": {"Vzz_1e21_V_per_m2": -1.79, "asymmetry": 0.3, "isotope": "49Ti", "quadrupole_coupling_size_MHz": 10.7, "highest_NQR_line_MHz": 2.27}, "Ti2": {"Vzz_1e21_V_per_m2": 2.69, "asymmetry": 0.89, "isotope": "49Ti", "quadrupole_coupling_size_MHz": 16.1, "highest_NQR_line_MHz": 3.15}, "Ni1": {"Vzz_1e21_V_per_m2": -1.83, "asymmetry": 0.85, "isotope": "61Ni", "quadrupole_coupling_size_MHz": 7.16, "highest_NQR_line_MHz": 3.99}, "Ni2": {"Vzz_1e21_V_per_m2": -0.82, "asymmetry": 0.22, "isotope": "61Ni", "quadrupole_coupling_size_MHz": 3.22, "highest_NQR_line_MHz": 1.62}, "Ni3": {"Vzz_1e21_V_per_m2": 3.86, "asymmetry": 0.15, "isotope": "61Ni", "quadrupole_coupling_size_MHz": 15.1, "highest_NQR_line_MHz": 7.6}, "Pd": {"Vzz_1e21_V_per_m2": null}, "As1": {"Vzz_1e21_V_per_m2": -2.92, "asymmetry": 0.95, "Vzz_axis": "along b", "isotope": "75As", "quadrupole_coupling_size_MHz": 22.0, "highest_NQR_line_MHz": 12.5}, "As2": {"Vzz_1e21_V_per_m2": -14.6, "asymmetry": 0.27, "Vzz_axis": "towards a neighbouring Hf", "isotope": "75As", "quadrupole_coupling_size_MHz": 110, "highest_NQR_line_MHz": 55.6}, "As3": {"Vzz_1e21_V_per_m2": 11.3, "asymmetry": 0.07, "Vzz_axis": "towards a neighbouring Pd", "isotope": "75As", "quadrupole_coupling_size_MHz": 85.2, "highest_NQR_line_MHz": 42.6}, "As4": {"Vzz_1e21_V_per_m2": 4.24, "asymmetry": 0.27, "Vzz_axis": "at 55° to its shortest bond (to Ni)", "isotope": "75As", "quadrupole_coupling_size_MHz": 31.9, "highest_NQR_line_MHz": 16.1}}}, "ground_state": {"method": "r²SCAN", "program": "our DFT code", "energy_above_hull_meV_per_atom": 31, "magnetic_order": "none"}, "notes_on_the_results": {"notes": ["In 10²¹ V/m², Vzz comes out as +1.7 (asymmetry 0.26) at Pd. That isn't given as a value, since it's what is left of large parts that cancel, on which our codes have disagreed.", "By Löwdin's projections, As2's p orbital along the axis of Vzz holds 1.39 electrons, and the two across it 1.25 each on average; As3's p orbital along the axis of Vzz holds 1.24 electrons, and the two across it 1.34 each on average; As4's p orbital along the axis of Vzz holds 1.31 electrons, and the two across it 1.33 each on average. These counts move charge from anions to cations, so they compare only between sites with like neighbours, and to about 0.03 electron. In our tests an imbalance of under 0.2 electron followed the gradient poorly.", "The gradient at Ni1, Ni2 and Ni3 is less sure than the known error says. In our repeats of gradients over 0.3 × 10²¹ V/m² that passed our other checks, our DFT code's and VASP's sizes differed by over a quarter at 17 of 48 sites of Ni and 12 of 44 of Ir, against 4% of all others.", "At Hf, Ti1, Ti2, Ni1, Ni2 and Ni3, a coarser mesh of k-points may change the gradient by up to a quarter, or by 0.04 × 10²¹ V/m² where it is small.", "Where the asymmetry is near 1, Vzz's sign and axis say little."]}, "run_times": {"this_property": ["Our DFT code, r²SCAN single point with electric field gradients, 2 runs (11 atoms): 53 s (512 k-points) and 96 s (1,080 k-points) on 16 vCPUs (Intel Xeon).", "Our DFT code, r²SCAN single point (11 atoms, 512 k-points): 62 s on 16 vCPUs (Intel Xeon).", "Together these used 56 vCPU-minutes."]}}